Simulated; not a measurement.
{"formula": "Sr3IrZn2", "space_group": "Pnma", "property": "Bader charges", "method": {"name": "r²SCAN, with Bader's analysis of the density", "program": "our DFT code", "known_error": "In our tests on over 100 crystals, our DFT code's and VASP's mean charges of an element differed by 0.01 e in the median, and by about 0.3 e at most, in perchlorates, where our DFT code's match a calculation with all the electrons."}, "notes": ["Sites are numbered by element in the order of the structure's list, and are given only where an element's atoms differ by 0.05 e or more.", "A Bader charge is not an oxidation state: in a salt it's usually smaller, and in an alloy it also counts how the atoms share the space.", "Our own script averages the atoms' charges, and gives any maximum of the density on a bond between two like atoms of a non-metal or metalloid to those atoms.", "Electrons between the atoms, as in an electride, count as an atom's unless the density has a maximum there.", "The values leave out spin–orbit coupling."], "values": {"mean_charges_e": {"Sr": 1.24, "Ir": -1.86, "Zn": -0.93}, "charges_of_unlike_sites_e": {"Zn1": -1.22, "Zn2": -0.64}, "mean_basin_volumes_Å3": {"Sr": 24.0, "Ir": 35.4, "Zn": 36.5}}, "structure": {"cell": {"a": 12.685, "b": 4.38, "c": 12.986}, "sites": [["Sr", "4c", 0.0618, 0.25, 0.1276], ["Sr", "4c", 0.2164, 0.25, 0.7933], ["Sr", "4c", 0.3893, 0.25, 0.0488], ["Ir", "4c", 0.1265, 0.25, 0.3673], ["Zn", "4c", 0.289, 0.25, 0.4792], ["Zn", "4c", 0.4619, 0.25, 0.8164]], "relaxed_in": "r²SCAN", "starting_structure": "a calculated one from the Alexandria database"}, "ground_state": {"method": "r²SCAN", "program": "our DFT code", "energy_above_hull_meV_per_atom": 0, "magnetic_order": "none"}, "run_times": {"this_property": ["Our DFT code, r²SCAN single point with Bader charges (24 atoms, 126 k-points): 63 s on 16 vCPUs (AMD EPYC)."]}}